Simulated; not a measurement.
{"material": "SrVO₃ on Cd₂SeTe(001)", "family": "metallic compounds on III–V and II–VI semiconductors", "design": {"semiconductor": "Cd2SeTe", "face": "(001)", "contact": "SrVO3"}, "name": "SrVO₃ on Cd₂SeTe(001)", "semiconductor": "Cd2SeTe", "semiconductor_face": "(001)", "contact": "SrVO3", "contact_structure": "relaxed from COD 1512117", "contact_space_group": "Pm-3m", "spin": "none, so any magnetic order is left out", "terminating_element": null, "segregated_element": null, "method": "Periodic cells of alternating semiconductor and contact, each with two interfaces and its own orientation of the contact, which takes the strain. The learned potential PET-MAD chose each cell's endings and arrangement. Our DFT code then relaxed all but the semiconductor's middle in r²SCAN (PAW, 480 eV). A barrier joins r²SCAN's Fermi level to the bulk's HSE06 band edges through the electrostatic potential in that middle, with spin–orbit coupling in the valence edge. It and the interface energy are means of the cell's two interfaces. The interface energy is against the bulk semiconductor and the strained contact, whose strain energy is the learned potential's, at the chemical potentials given, which are in the middle of any range that is left free, and against the pure element for any added atoms. That with no reservoir has each cell at the potentials that favour it least, of those that the two crystals allow with the difference between the two mixed elements held as given. A relaxation has settled once its forces are under 0.12 eV/Å and the next step promises under 0.03 eV, or once they are under 0.35 eV/Å and two steps have gained under 0.03 eV.", "check_against_measurements": {"summary": "This method failed its comparison with measurements on such contacts. Against 47 published barriers of cleanly laid contacts on III–V crystals, nearly all pure metals and two on an antimony-covered face, it was 0.30 eV off (root mean square), and 0.19 eV too low on average. The difference between two contacts on one crystal was 0.22 eV off, which is worse than the 0.17 eV of predicting none, though the difference between two semiconductors under one metal did beat that. These compounds, the ordered alloys and interface energies are unchecked. So these values are this method's, and aren't known to be a real contact's.", "properties": {}}, "notes": ["with one cell, the barrier is that of the arrangement found, and another search could give a different one", "every interface is clean and at 0 K; the search lets the outer 3 to 4 Å of each crystal mix, which for a reactive metal can take up most or all of the contact, as that may be only 11 Å thick", "the search is short and can miss the lowest arrangement, and the barriers have no image lowering or band bending", "the k-mesh is shifted to leave out the zone's centre, so states at a band's very edge aren't sampled; a negative barrier means that the Fermi level lies in the band, and its size is rough", "VASP supplied the band edges' small steps from the k-mesh to the true extrema, and the spin–orbit shift", "the two mixed elements' chemical potentials differ as the energies of formation of CdSe and CdTe do, or as nearly as the contact allows", "Cd₂SeTe is an ordered crystal, which stands for the alloy with equal parts", "a parent compound's calculated gap is 0.2 to 0.4 eV too narrow, so this crystal's is probably narrower than the real alloy's", "the comparison with measurements above has no II–VI crystal; in a separate one, electron barriers on ZnS, ZnTe and CdTe were nearly 0.4 eV too low"], "caution": "Some of these results are doubtful; see the notes after them.", "electron_barrier_eV": -0.06, "hole_barrier_eV": 1.15, "hse06_band_gap_eV": 1.1, "interface_energy_J_per_m2": 0.05, "interface_energy_with_no_reservoir_J_per_m2": 2.82, "values_are": "means over the cells", "cells_without_a_result": 0, "barrier_standard_error_eV": 0.31, "barrier_standard_error_is": "from the difference between a cell's two interfaces", "chemical_potentials_against_the_elements_eV": {"Cd": -0.55, "Se": -0.95, "Te": -0.55, "Sr": -5.05, "V": -5.05, "O": -1.68}, "cells": [{"contact_face": "(100)", "contact_strains_percent": [5.2, 5.1], "area_angstrom2": 81.0, "formula": "Cd34O50Se16Sr13Te16V15", "electron_barrier_eV": -0.06, "hole_barrier_eV": 1.15, "interface_energy_J_per_m2": 0.05, "rough_electron_barriers_at_the_semiconductors_upper_and_lower_faces_from_the_field_in_its_middle_eV": [-0.37, 0.26], "k_mesh": [4, 4, 1], "largest_force_eV_per_angstrom": 0.108, "relaxation_settled": true, "thickest_mixed_layer_angstrom": 0.0, "contact_atoms": 78, "contact_atoms_over_3.6_angstrom_from_the_semiconductors": 64, "structure_from_the_learned_potential": {"lattice_angstrom": [[9.0, 0.0, 0.0], [0.0, 9.002, 0.0], [1.596, 5.127, 40.585]], "species": ["O", "O", "O", "O", "O", "O", "O", "O", "O", "O", "V", "V", "V", "V", "V", "O", "O", "O", "O", "Sr", "O", "Sr", "Cd", "Cd", "Te", "Te", "Te", "Te", "Cd", "Cd", "Cd", "Cd", "Se", "Se", "Se", "Se", "Cd", "Cd", "Cd", "Cd", "Te", "Te", "Te", "Te", "Cd", "Cd", "Cd", "Cd", "Se", "Se", "Se", "Se", "Cd", "Cd", "Cd", "Cd", "Te", "Te", "Te", "Te", "Cd", "Cd", "Cd", "Cd", "Se", "Se", "Se", "Se", "Cd", "Cd", "Cd", "Cd", "Te", "Te", "Te", "Te", "Cd", "Cd", "Cd", "Cd", "Se", "Se", "Se", "Se", "Cd", "Cd", "Cd", "Cd", "O", "Sr", "O", "O", "O", "O", "V", "V", "V", "V", "V", "O", "O", "O", "O", "O", "O", "O", "O", "O", "O", "O", "O", "O", "O", "O", "Sr", "Sr", "Sr", "Sr", "Sr", "V", "V", "V", "V", "V", "O", "O", "O", "O", "O", "O", "O", "O", "O", "O", "O", "O", "O", "O", "O", "Sr", "Sr", "Sr", "Sr", "Sr"], "cartesian_positions_angstrom": [[3.443, 6.015, -16.721], [8.61, 4.903, -16.214], [7.577, 2.422, -16.058], [0.874, 7.634, -16.253], [5.764, 0.359, -16.228], [5.743, 5.159, -15.852], [1.083, 1.386, -16.011], [2.133, 3.829, -16.394], [7.124, 7.205, -16.808], [4.713, 2.912, -16.209], [1.982, 8.863, -15.872], [9.479, 3.176, -15.765], [7.256, 5.974, -15.718], [3.77, 4.624, -15.822], [6.001, 1.856, -15.53], [2.686, 8.342, -14.405], [0.602, 3.492, -14.214], [5.915, 1.504, -13.879], [3.413, 4.993, -14.273], [5.117, 8.078, -14.103], [7.458, 6.654, -14.173], [1.168, 6.185, -14.11], [6.504, 2.19, -11.717], [6.985, 6.654, -10.898], [0.124, 2.227, -11.167], [3.93, 2.26, -11.019], [4.362, 6.791, -11.02], [0.604, 6.73, -10.817], [9.08, 4.304, -9.282], [4.442, 4.393, -9.288], [9.064, 0.166, -9.277], [4.445, 0.12, -9.269], [6.751, 8.998, -7.87], [6.752, 4.51, -7.893], [2.248, 0.007, -7.751], [2.255, 4.493, -7.754], [6.75, 6.751, -6.324], [6.75, 2.25, -6.324], [2.25, 6.751, -6.324], [2.25, 2.25, -6.324], [0.0, 6.751, -4.631], [0.0, 2.25, -4.631], [4.5, 6.751, -4.631], [4.5, 2.25, -4.631], [0.0, 0.0, -2.94], [0.0, 4.501, -2.94], [4.5, 0.0, -2.94], [4.5, 4.501, -2.94], [6.75, 9.002, -1.47], [6.75, 4.501, -1.47], [2.25, 0.0, -1.47], [2.25, 4.501, -1.47], [6.75, 6.751, 0.0], [6.75, 2.25, 0.0], [2.25, 6.751, 0.0], [2.25, 2.25, 0.0], [0.0, 6.751, 1.693], [0.0, 2.25, 1.693], [4.5, 6.751, 1.693], [4.5, 2.25, 1.693], [0.0, 0.0, 3.384], [0.0, 4.501, 3.384], [4.5, 0.0, 3.384], [4.5, 4.501, 3.384], [6.75, 9.002, 4.854], [6.75, 4.501, 4.854], [2.25, 0.0, 4.854], [2.25, 4.501, 4.854], [6.75, 6.751, 6.324], [6.75, 2.25, 6.324], [2.25, 6.751, 6.324], [2.25, 2.25, 6.324], [-0.009, 6.736, 7.988], [0.0, 2.2, 8.044], [4.515, 6.772, 8.044], [4.497, 2.264, 8.058], [8.866, 4.488, 9.64], [4.445, 4.532, 9.713], [4.638, 0.015, 9.734], [0.171, -0.069, 9.704], [2.08, 4.877, 11.106], [6.916, 8.777, 11.163], [2.384, -0.011, 11.268], [6.693, 4.344, 11.303], [2.409, 2.442, 11.745], [5.914, 6.637, 12.608], [6.971, 2.007, 12.471], [3.543, 7.46, 13.427], [8.711, 2.314, 14.043], [0.745, 5.021, 14.019], [2.94, 3.171, 13.781], [5.631, 1.13, 14.049], [1.58, 7.434, 14.53], [7.55, 6.28, 14.161], [8.814, 2.258, 15.702], [3.121, 3.308, 15.428], [5.504, 0.987, 15.664], [1.116, 7.858, 16.091], [7.165, 6.649, 15.757], [2.694, 4.895, 15.815], [4.112, 9.13, 16.059], [0.46, 0.43, 16.366], [6.117, 5.56, 16.466], [7.185, 1.723, 16.37], [1.804, 2.405, 16.086], [6.493, 8.208, 16.056], [8.734, 3.879, 16.146], [8.778, 6.756, 16.576], [4.657, 2.679, 16.113], [3.815, 4.52, 18.658], [10.159, 2.9, 19.077], [5.252, 0.875, 18.591], [2.235, 7.522, 17.29], [7.832, 5.126, 18.868], [1.166, 5.022, 17.969], [6.187, 3.454, 17.982], [2.602, 1.164, 18.127], [7.795, 9.064, 18.3], [4.588, 7.12, 17.615], [3.934, 5.005, 20.27], [8.981, 2.724, 20.328], [5.056, 1.037, 20.315], [1.927, 7.66, 20.453], [7.143, 6.034, 20.114], [2.827, 4.393, 21.348], [7.568, 2.048, 19.639], [3.489, 9.366, 20.595], [10.157, 6.238, 20.145], [5.67, 5.193, 20.777], [3.635, 6.776, 20.153], [8.48, 4.118, 21.18], [4.877, 2.677, 20.713], [1.037, -0.235, 19.512], [6.438, 7.296, 19.247], [4.749, 5.119, 23.508], [9.593, 1.713, 21.532], [6.081, 0.263, 21.448], [1.74, 7.86, 22.147], [7.848, 6.742, 21.51], [0.791, 5.46, 22.75], [6.487, 3.608, 22.557], [2.818, 2.009, 22.508], [8.339, 8.919, 22.481], [4.722, 7.383, 22.47]]}, "structure_relaxed_in_r2scan": {"lattice_angstrom": [[9.0, 0.0, 0.0], [0.0, 9.002, 0.0], [1.569, 5.06, 40.499]], "species": ["O", "O", "O", "O", "O", "O", "O", "O", "O", "O", "V", "V", "V", "V", "V", "O", "O", "O", "O", "Sr", "O", "Sr", "Cd", "Cd", "Te", "Te", "Te", "Te", "Cd", "Cd", "Cd", "Cd", "Se", "Se", "Se", "Se", "Cd", "Cd", "Cd", "Cd", "Te", "Te", "Te", "Te", "Cd", "Cd", "Cd", "Cd", "Se", "Se", "Se", "Se", "Cd", "Cd", "Cd", "Cd", "Te", "Te", "Te", "Te", "Cd", "Cd", "Cd", "Cd", "Se", "Se", "Se", "Se", "Cd", "Cd", "Cd", "Cd", "Te", "Te", "Te", "Te", "Cd", "Cd", "Cd", "Cd", "Se", "Se", "Se", "Se", "Cd", "Cd", "Cd", "Cd", "O", "Sr", "O", "O", "O", "O", "V", "V", "V", "V", "V", "O", "O", "O", "O", "O", "O", "O", "O", "O", "O", "O", "O", "O", "O", "O", "Sr", "Sr", "Sr", "Sr", "Sr", "V", "V", "V", "V", "V", "O", "O", "O", "O", "O", "O", "O", "O", "O", "O", "O", "O", "O", "O", "O", "Sr", "Sr", "Sr", "Sr", "Sr"], "cartesian_positions_angstrom": [[3.755, 6.093, -16.451], [8.594, 4.988, -16.128], [7.617, 2.531, -16.016], [0.811, 7.71, -16.202], [5.903, 0.541, -16.51], [5.818, 4.931, -15.202], [1.122, 1.478, -15.982], [2.143, 3.992, -16.311], [6.71, 7.087, -16.398], [4.696, 2.953, -16.19], [1.896, 8.922, -15.699], [9.461, 3.279, -15.674], [7.219, 5.861, -15.394], [3.792, 4.606, -15.609], [6.038, 1.914, -15.579], [2.445, 8.398, -14.18], [0.583, 3.577, -14.114], [5.881, 1.357, -13.991], [3.336, 4.919, -14.075], [4.865, 8.033, -14.549], [7.641, 6.542, -13.877], [1.186, 6.189, -13.936], [6.493, 2.1, -11.807], [7.093, 6.626, -11.608], [0.106, 2.178, -11.121], [3.929, 2.292, -11.026], [4.457, 6.821, -11.14], [0.606, 6.711, -10.702], [9.019, 4.312, -9.251], [4.476, 4.473, -9.34], [9.014, 0.107, -9.217], [4.471, 0.086, -9.335], [6.721, 9.003, -7.822], [6.728, 4.499, -7.838], [2.273, 0.005, -7.754], [2.271, 4.491, -7.76], [6.75, 6.751, -6.324], [6.75, 2.25, -6.324], [2.25, 6.751, -6.324], [2.25, 2.25, -6.324], [0.0, 6.751, -4.631], [0.0, 2.25, -4.631], [4.5, 6.751, -4.631], [4.5, 2.25, -4.631], [0.0, 0.0, -2.94], [0.0, 4.501, -2.94], [4.5, 0.0, -2.94], [4.5, 4.501, -2.94], [6.75, 9.002, -1.47], [6.75, 4.501, -1.47], [2.25, 0.0, -1.47], [2.25, 4.501, -1.47], [6.75, 6.751, 0.0], [6.75, 2.25, 0.0], [2.25, 6.751, 0.0], [2.25, 2.25, 0.0], [0.0, 6.751, 1.693], [0.0, 2.25, 1.693], [4.5, 6.751, 1.693], [4.5, 2.25, 1.693], [0.0, 0.0, 3.384], [0.0, 4.501, 3.384], [4.5, 0.0, 3.384], [4.5, 4.501, 3.384], [6.75, 9.002, 4.854], [6.75, 4.501, 4.854], [2.25, 0.0, 4.854], [2.25, 4.501, 4.854], [6.75, 6.751, 6.324], [6.75, 2.25, 6.324], [2.25, 6.751, 6.324], [2.25, 2.25, 6.324], [-0.007, 6.721, 7.993], [-0.001, 2.199, 8.028], [4.508, 6.757, 8.048], [4.495, 2.259, 8.045], [8.823, 4.47, 9.661], [4.391, 4.512, 9.739], [4.655, 0.013, 9.74], [0.146, -0.067, 9.705], [2.037, 4.816, 11.117], [6.926, 8.797, 11.167], [2.385, -0.021, 11.254], [6.645, 4.316, 11.293], [2.372, 2.401, 11.907], [5.931, 6.615, 12.611], [6.954, 2.005, 12.569], [3.549, 7.52, 13.41], [8.727, 2.359, 14.024], [0.77, 5.005, 14.083], [2.935, 3.311, 13.824], [5.523, 1.075, 14.004], [1.619, 7.412, 14.534], [7.623, 6.256, 14.084], [8.794, 2.209, 15.704], [3.178, 3.413, 15.483], [5.462, 0.911, 15.643], [1.155, 7.903, 16.1], [7.182, 6.628, 15.682], [2.86, 5.033, 15.906], [4.01, 9.136, 16.127], [0.475, 0.518, 16.359], [6.192, 5.485, 16.384], [7.124, 1.67, 16.278], [1.841, 2.575, 16.151], [6.375, 8.151, 15.928], [8.651, 3.814, 16.281], [8.747, 6.848, 16.553], [4.64, 2.674, 16.119], [3.878, 4.529, 18.674], [10.257, 2.957, 19.181], [5.304, 0.985, 18.612], [2.159, 7.547, 17.396], [7.832, 5.086, 18.904], [1.151, 4.996, 17.915], [6.293, 3.425, 17.863], [2.652, 1.205, 18.096], [7.759, 9.04, 18.222], [4.479, 6.939, 17.357], [3.932, 5.133, 20.249], [9.061, 2.724, 20.383], [5.032, 0.989, 20.322], [1.94, 7.702, 20.394], [7.081, 6.098, 20.013], [2.967, 4.527, 21.467], [7.67, 1.995, 19.694], [3.424, 9.389, 20.531], [10.273, 6.225, 20.055], [5.648, 5.292, 20.828], [3.693, 6.876, 20.079], [8.519, 4.094, 21.243], [4.882, 2.586, 20.867], [0.955, -0.199, 19.555], [6.356, 7.257, 19.038], [4.85, 5.027, 23.823], [9.696, 1.757, 21.622], [6.025, 0.128, 21.421], [1.761, 7.833, 22.099], [7.949, 6.838, 21.254], [0.81, 5.49, 22.707], [6.457, 3.624, 22.454], [2.911, 2.036, 22.566], [8.356, 8.95, 22.353], [4.598, 7.314, 22.589]]}}], "notes_on_the_results": {"notes": ["at electron barriers under 0.14 eV the Fermi level is inside r²SCAN's own conduction band, whose electrons may hold the barrier up", "the search could add or remove atoms at the chemical potentials given, as if from a reservoir, and the interface energy includes what that gained; had the two crystals been their only source, with pure elements left over or the alloy's proportions shifted, the same cells would give 2.82 J/m², or less if those elements reacted in turn", "along (001) this ordered alloy is a stack of pure planes, and the search tried only three of each face's four endings, so which parent compound's layer meets the contact, and a surplus of up to a plane, may come from that limit or from only a slight preference"]}, "run_times": ["structure search with the learned potential PET-MAD (144 atoms): 1,263 s on 16 vCPUs (AMD EPYC).", "r²SCAN relaxation in our DFT code (144 atoms): 823 s on 16 vCPUs (AMD EPYC).", "r²SCAN single point in our DFT code (144 atoms): 3,133 s on 16 vCPUs (AMD EPYC)."]}